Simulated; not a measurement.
{"formula": "Ba2B2O5", "space_group": "P2_1/c", "property": "orbital make-up of the electronic states", "method": {"name": "r²SCAN, with Löwdin's projections of the states", "program": "our DFT code", "known_error": "In our tests on 61 crystals, our DFT code and VASP agreed within 0.05 eV on a centre and 1 point on a share nine times in ten, but another choice of orbitals often changes a share by 10 to 60% of itself, and typically moves a centre by 0.1 eV, or by 0.3 for an early metal's d and 0.7 for a metal's p."}, "notes": ["Our DFT code projects the states on free atoms' orbitals, made orthogonal by Löwdin's method, and our own script averages over energy, so counts and shares are approximate.", "A shell's centre is the mean energy of the middle 80% of its filled states, over all its element's atoms, and its marks are the means around their 10% and 90% points. Its count includes its share of the bonds, so a formally empty shell has one too.", "What a shell has below the lowest energy that is counted, as in the 2s bands of N, O and F, is left out, so its count can be short.", "Energies are from the valence-band top, and states are counted down to −12 eV, or −17 for Ba 5p. A shell may have gaps between its marks, so its centre is a mean and needn't be a level. Weight in a distant band can pull a mark far out, and the centre too.", "The shares of the highest filled and the lowest empty state are means over any states that are degenerate with them. Those within 0.3 eV can differ, since a flatter band nearby can outweigh that state.", "The empty d shell of Ba is projected on for the shares, and not for the counts.", "The d shell of Ba is wide enough to take in part of the neighbours' states, so its weight in the filled states can be too high.", "These states are calculated without spin–orbit coupling, which would split Ba 5p.", "The remaining notes are on the crystal's structure and ground state.", "The gap in r²SCAN is typically 20 to 30% too narrow, by our tests."], "caution": "Some of these results are doubtful; see the notes after them.", "structure": {"cell": {"a": 10.316, "b": 4.36, "c": 12.827, "beta": 102.1}, "sites": [["Ba", "4e", 0.0733, 0.2242, 0.1583], ["Ba", "4e", 0.4108, 0.7047, 0.112], ["B", "4e", 0.2076, 0.1944, 0.4391], ["B", "4e", 0.3153, 0.6994, 0.8225], ["O", "4e", 0.0835, 0.2165, 0.3788], ["O", "4e", 0.2111, 0.7374, 0.2422], ["O", "4e", 0.2481, 0.1831, 0.0381], ["O", "4e", 0.3084, 0.0165, 0.4053], ["O", "4e", 0.4399, 0.6889, 0.3282]], "relaxed_in": "r²SCAN", "starting_structure": "a calculated one from the Materials Project"}, "values": {"filled_shells": {"Ba 5p": {"electrons_per_atom": 5.9, "centre_eV": -10.47, "lower_mark_eV": -10.8, "upper_mark_eV": -9.2}, "B 2p": {"electrons_per_atom": 1.1, "centre_eV": -4.09, "lower_mark_eV": -7.6, "upper_mark_eV": -2.4}, "O 2p": {"electrons_per_atom": 5.1, "centre_eV": -2.28, "lower_mark_eV": -5.7, "upper_mark_eV": -0.4}}, "shares_within_0.3_eV_of_the_valence_band_top_percent": {"O 2p": 93, "Ba 5d": 3, "the rest": 3}, "shares_within_0.3_eV_of_the_conduction_band_bottom_percent": {"Ba 5d": 32, "O 2p": 4, "B 2p": 2, "the rest": 62}, "shares_of_the_highest_filled_state_percent": {"O 2p": 95, "Ba 5d": 1, "the rest": 3}, "shares_of_the_lowest_empty_state_percent": {"Ba 5d": 15, "O 2p": 1, "B 2p": 1, "the rest": 84}}, "ground_state": {"method": "r²SCAN", "program": "our DFT code", "energy_above_hull_meV_per_atom": 11, "magnetic_order": "none"}, "notes_on_the_results": {"notes": ["The highest energy at which Ba 5p holds most of the states is −10.18 eV, and the next band begins 2.45 eV above that.", "The rest of the states lies in shells that aren't named, such as most elements' outer s, or in no orbital, as between the atoms. At the conduction-band bottom it is so large that the named shells are a poor description. Most metals' empty p shells aren't projected on, so their neighbours' counts and shares take in part of that weight.", "The remaining notes are on the crystal's structure and ground state.", "Another structure of this formula, one from the Materials Project in space group P2_1/c too but with its atoms arranged differently, lies 6 meV per atom below the crystal."]}, "run_times": {"this_property": ["Our DFT code, r²SCAN single point with density of states, 2 runs (36 atoms, 54 k-points, 390-point k-mesh for the density of states): 83 s to 2.1 min each on 16 vCPUs (AMD EPYC).", "Of these, the runs added for the analysis of the shells (methods run: r²SCAN) used 33 vCPU-minutes.", "Of these, the runs added for the analysis of the band edges (methods run: r²SCAN) used 22 vCPU-minutes.", "A calculation may also rest on runs that weren't added for it."]}}